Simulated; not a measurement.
{"series": "Wet etching by HF, with no further water molecules: Si–NH₂, with NH₂ or OH on the centre", "what_changes": "the number of OH groups on the centre", "about": "These values are gathered from the members' own records, and the series may have further members that aren't given here. A pair of members is compared in the methods that have both. The methods disagree on it if two put it in opposite orders, each by more than any stated margin, and it's otherwise too close to tell if one is within that margin. Signs are counted likewise. A percentage is null where the mean size is within the margin. Agreement between methods doesn't show that they're right.", "quantities": [{"quantity": "the free-energy barrier at 25 °C, in kJ/mol, as the largest rise from the separate reactants, their complex or an intermediate", "methods_and_checks": ["Each cluster is a free molecule, whose name gives the bond that breaks after a dash, or as atoms 1 and 2 of its SMILES, and one step's rate isn't a film's etch rate. The functionals' values are def2-TZVPD single points by PySCF 2.15.1, in SMD water unless another continuum is named, on B3LYP-D4's structures, which a learned potential proposed, and with B3LYP-D4's vibrations. Any CCSD(T) is Psi4 1.11's DLPNO, with MP2's correction to the basis limit and ωB97M-V's solvation. The separate reactants are the cluster alone, and the etchant with its waters, each at 1 mol/L but for water, which is pure. Every method's barrier is along the path whose top is the lowest found by ωB97M-V, though it may start from a minimum beside that path, and every method's highest free energy is on that same path, which needn't be the lowest by the other methods. These calculations missed their check against measurements. ωB97M-V's barriers are 13 kJ/mol (17%) off on average for molecules in water, and order 49 of 53 clearly different pairs rightly, but its differences are about as far off as the measured ones are large. Against films' etch rates it's 27 kJ/mol (30%) off for Si, Ge and their compounds, and 44 (54%) too low for metals' oxides. It orders only 24 of 35 clear pairs of films rightly, and wrongly makes nitride faster than silica in dilute HF, and Ge slower than Si in H₂O₂."], "members": [{"member": "Si(NH₂)₃–NH₂", "note": "Associative.", "ωB97M-V": 32.2, "PBE0-D3(BJ)": 43.5, "r²SCAN-D4": 39.5, "LC-ωPBE-D3(BJ)": 37.1, "CCSD(T)": 35.5, "ωB97M-V in C-PCM": 35.0}, {"member": "Si(OH)₃–NH₂", "note": "Associative.", "ωB97M-V": 19.8, "PBE0-D3(BJ)": 24.1, "r²SCAN-D4": 21.0, "LC-ωPBE-D3(BJ)": 26.2, "CCSD(T)": 25.6, "ωB97M-V in C-PCM": 19.8}], "agreement": {"margin": 4.0, "all methods": {"on_each_member's_sign": {"agree": 2, "disagree": 0}, "on_each_pair's_order": {"agree": 1, "disagree": 0}}, "PBE0-D3(BJ) against ωB97M-V": {"on_each_member's_sign": {"agree": 2, "disagree": 0}, "on_each_pair's_order": {"agree": 1, "disagree": 0}, "mean_difference": 7.8, "mean_absolute_difference_as_percent_of_the_mean_size": 30.0, "mean_absolute_difference_in_changes_between_members_as_percent_of_their_mean_size": 56.5}, "r²SCAN-D4 against ωB97M-V": {"on_each_member's_sign": {"agree": 2, "disagree": 0}, "on_each_pair's_order": {"agree": 1, "disagree": 0}, "mean_difference": 4.25, "mean_absolute_difference_as_percent_of_the_mean_size": 16.3, "mean_absolute_difference_in_changes_between_members_as_percent_of_their_mean_size": 49.2}, "LC-ωPBE-D3(BJ) against ωB97M-V": {"on_each_member's_sign": {"agree": 2, "disagree": 0}, "on_each_pair's_order": {"agree": 1, "disagree": 0}, "mean_difference": 5.65, "mean_absolute_difference_as_percent_of_the_mean_size": 21.7, "mean_absolute_difference_in_changes_between_members_as_percent_of_their_mean_size": 12.1}, "CCSD(T) against ωB97M-V": {"on_each_member's_sign": {"agree": 2, "disagree": 0}, "on_each_pair's_order": {"agree": 1, "disagree": 0}, "mean_difference": 4.55, "mean_absolute_difference_as_percent_of_the_mean_size": 17.5, "mean_absolute_difference_in_changes_between_members_as_percent_of_their_mean_size": 20.2}, "ωB97M-V in C-PCM against ωB97M-V": {"on_each_member's_sign": {"agree": 2, "disagree": 0}, "on_each_pair's_order": {"agree": 1, "disagree": 0}, "mean_difference": 1.4, "mean_absolute_difference_as_percent_of_the_mean_size": 5.4, "mean_absolute_difference_in_changes_between_members_as_percent_of_their_mean_size": 22.6}}}, {"quantity": "the path's highest free energy above the separate reactants at 25 °C, in kJ/mol", "methods_and_checks": ["Each cluster is a free molecule, whose name gives the bond that breaks after a dash, or as atoms 1 and 2 of its SMILES, and one step's rate isn't a film's etch rate. The functionals' values are def2-TZVPD single points by PySCF 2.15.1, in SMD water unless another continuum is named, on B3LYP-D4's structures, which a learned potential proposed, and with B3LYP-D4's vibrations. Any CCSD(T) is Psi4 1.11's DLPNO, with MP2's correction to the basis limit and ωB97M-V's solvation. The separate reactants are the cluster alone, and the etchant with its waters, each at 1 mol/L but for water, which is pure. Every method's barrier is along the path whose top is the lowest found by ωB97M-V, though it may start from a minimum beside that path, and every method's highest free energy is on that same path, which needn't be the lowest by the other methods. These calculations missed their check against measurements. ωB97M-V's barriers are 13 kJ/mol (17%) off on average for molecules in water, and order 49 of 53 clearly different pairs rightly, but its differences are about as far off as the measured ones are large. Against films' etch rates it's 27 kJ/mol (30%) off for Si, Ge and their compounds, and 44 (54%) too low for metals' oxides. It orders only 24 of 35 clear pairs of films rightly, and wrongly makes nitride faster than silica in dilute HF, and Ge slower than Si in H₂O₂."], "members": [{"member": "Si(NH₂)₃–NH₂", "ωB97M-V": 12.6, "PBE0-D3(BJ)": 14.5, "r²SCAN-D4": 8.0, "LC-ωPBE-D3(BJ)": 10.9, "CCSD(T)": 22.4, "ωB97M-V in C-PCM": 17.9}, {"member": "Si(OH)₃–NH₂", "ωB97M-V": 16.9, "PBE0-D3(BJ)": 17.0, "r²SCAN-D4": 9.3, "LC-ωPBE-D3(BJ)": 16.1, "CCSD(T)": 25.6, "ωB97M-V in C-PCM": 19.8}], "agreement": {"margin": 4.0, "all methods": {"on_each_member's_sign": {"agree": 2, "disagree": 0}, "on_each_pair's_order": {"agree": 0, "disagree": 0, "too_close_to_tell": 1}}, "PBE0-D3(BJ) against ωB97M-V": {"on_each_member's_sign": {"agree": 2, "disagree": 0}, "on_each_pair's_order": {"agree": 0, "disagree": 0, "too_close_to_tell": 1}, "mean_difference": 1.0, "mean_absolute_difference_as_percent_of_the_mean_size": 6.8, "mean_absolute_difference_in_changes_between_members_as_percent_of_their_mean_size": 41.9}, "r²SCAN-D4 against ωB97M-V": {"on_each_member's_sign": {"agree": 2, "disagree": 0}, "on_each_pair's_order": {"agree": 0, "disagree": 0, "too_close_to_tell": 1}, "mean_difference": -6.1, "mean_absolute_difference_as_percent_of_the_mean_size": 41.4, "mean_absolute_difference_in_changes_between_members_as_percent_of_their_mean_size": 69.8}, "LC-ωPBE-D3(BJ) against ωB97M-V": {"on_each_member's_sign": {"agree": 2, "disagree": 0}, "on_each_pair's_order": {"agree": 1, "disagree": 0}, "mean_difference": -1.25, "mean_absolute_difference_as_percent_of_the_mean_size": 8.5, "mean_absolute_difference_in_changes_between_members_as_percent_of_their_mean_size": 20.9}, "CCSD(T) against ωB97M-V": {"on_each_member's_sign": {"agree": 2, "disagree": 0}, "on_each_pair's_order": {"agree": 0, "disagree": 0, "too_close_to_tell": 1}, "mean_difference": 9.25, "mean_absolute_difference_as_percent_of_the_mean_size": 62.7, "mean_absolute_difference_in_changes_between_members_as_percent_of_their_mean_size": 25.6}, "ωB97M-V in C-PCM against ωB97M-V": {"on_each_member's_sign": {"agree": 2, "disagree": 0}, "on_each_pair's_order": {"agree": 0, "disagree": 0, "too_close_to_tell": 1}, "mean_difference": 4.1, "mean_absolute_difference_as_percent_of_the_mean_size": 27.8, "mean_absolute_difference_in_changes_between_members_as_percent_of_their_mean_size": 55.8}}}, {"quantity": "the free energy of the whole reaction with the neutral reagent, between separate molecules with no explicit water at 25 °C, in kJ/mol", "methods_and_checks": ["Each cluster is a free molecule, whose name gives the bond that breaks after a dash, or as atoms 1 and 2 of its SMILES, and one step's rate isn't a film's etch rate. The functionals' values are def2-TZVPD single points by PySCF 2.15.1, in SMD water unless another continuum is named, on B3LYP-D4's structures, which a learned potential proposed, and with B3LYP-D4's vibrations. Any CCSD(T) is Psi4 1.11's DLPNO, with MP2's correction to the basis limit and ωB97M-V's solvation. The separate reactants are the cluster alone, and the etchant with its waters, each at 1 mol/L but for water, which is pure.", "Against eight measured equilibria, ωB97M-V's net reactions are 28 kJ/mol (109%) too favourable for the four in which HF replaces a borate's OH, and 6 (47%) off on average for the rest.", "Against the NBS tables (Wagman et al., J. Phys. Chem. Ref. Data 11, Suppl. 2, 1982), ωB97M-V in SMD hydrates a lone HF 14 kJ/mol (43%) too weakly, and a water 4 kJ/mol (16%) too strongly, which by itself makes the side with HF too high."], "members": [{"member": "Si(NH₂)₃–NH₂", "ωB97M-V": -97.4, "PBE0-D3(BJ)": -93.3, "r²SCAN-D4": -100.8, "LC-ωPBE-D3(BJ)": -94.6, "CCSD(T)": -95.3, "ωB97M-V in C-PCM": -98.0}, {"member": "Si(OH)₃–NH₂", "ωB97M-V": -78.5, "PBE0-D3(BJ)": -75.1, "r²SCAN-D4": -83.5, "LC-ωPBE-D3(BJ)": -74.2, "CCSD(T)": -80.0, "ωB97M-V in C-PCM": -81.8}], "agreement": {"margin": 4.0, "all methods": {"on_each_member's_sign": {"agree": 2, "disagree": 0}, "on_each_pair's_order": {"agree": 1, "disagree": 0}}, "PBE0-D3(BJ) against ωB97M-V": {"on_each_member's_sign": {"agree": 2, "disagree": 0}, "on_each_pair's_order": {"agree": 1, "disagree": 0}, "mean_difference": 3.75, "mean_absolute_difference_as_percent_of_the_mean_size": 4.3, "mean_absolute_difference_in_changes_between_members_as_percent_of_their_mean_size": 3.7}, "r²SCAN-D4 against ωB97M-V": {"on_each_member's_sign": {"agree": 2, "disagree": 0}, "on_each_pair's_order": {"agree": 1, "disagree": 0}, "mean_difference": -4.2, "mean_absolute_difference_as_percent_of_the_mean_size": 4.8, "mean_absolute_difference_in_changes_between_members_as_percent_of_their_mean_size": 8.5}, "LC-ωPBE-D3(BJ) against ωB97M-V": {"on_each_member's_sign": {"agree": 2, "disagree": 0}, "on_each_pair's_order": {"agree": 1, "disagree": 0}, "mean_difference": 3.55, "mean_absolute_difference_as_percent_of_the_mean_size": 4.0, "mean_absolute_difference_in_changes_between_members_as_percent_of_their_mean_size": 7.9}, "CCSD(T) against ωB97M-V": {"on_each_member's_sign": {"agree": 2, "disagree": 0}, "on_each_pair's_order": {"agree": 1, "disagree": 0}, "mean_difference": 0.3, "mean_absolute_difference_as_percent_of_the_mean_size": 2.0, "mean_absolute_difference_in_changes_between_members_as_percent_of_their_mean_size": 19.0}, "ωB97M-V in C-PCM against ωB97M-V": {"on_each_member's_sign": {"agree": 2, "disagree": 0}, "on_each_pair's_order": {"agree": 1, "disagree": 0}, "mean_difference": -1.95, "mean_absolute_difference_as_percent_of_the_mean_size": 2.2, "mean_absolute_difference_in_changes_between_members_as_percent_of_their_mean_size": 14.3}}}]}